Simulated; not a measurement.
{"formula": "Cs5SbS4Br2", "space_group": "Amm2", "property": "Bader charges", "method": {"name": "r²SCAN+rVV10, with Bader's analysis of the density", "program": "our DFT code", "known_error": "In our tests on over 100 crystals, our DFT code's and VASP's mean charges of an element differed by 0.01 e in the median, and by about 0.3 e at most, in perchlorates, where our DFT code's match a calculation with all the electrons."}, "notes": ["A Bader charge is not an oxidation state: in a salt it's usually smaller, and in an alloy it also counts how the atoms share the space.", "Our own script averages the atoms' charges, and gives any maximum of the density on a bond between two like atoms of a non-metal or metalloid to those atoms.", "The values leave out spin–orbit coupling.", "The remaining notes are on the crystal's structure and ground state.", "The gap in r²SCAN+rVV10 is typically 20 to 30% too narrow, by our tests."], "structure": {"cell": {"a": 10.574, "b": 11.447, "c": 8.297}, "sites": [["Cs", "2a", 0, 0, 0], ["Cs", "8f", 0.2683, 0.1871, 0.4687], ["Sb", "2b", 0.5, 0, 0.9445], ["S", "4c", 0.3179, 0, 0.1063], ["S", "4e", 0.5, 0.1627, 0.7735], ["Br", "4d", 0, 0.2322, 0.7229]], "relaxed_in": "r²SCAN+rVV10", "starting_structure": "a calculated one from the Alexandria database"}, "values": {"mean_charges_e": {"Cs": 0.82, "Sb": 1.68, "S": -1.03, "Br": -0.83}, "mean_basin_volumes_Å3": {"Cs": 39.6, "Sb": 19.4, "S": 39.4, "Br": 44.8}}, "ground_state": {"method": "r²SCAN+rVV10", "program": "our DFT code", "energy_above_hull_meV_per_atom": 74, "magnetic_order": "none"}, "notes_on_the_results": {"notes": ["The basins leave out 7% of the cell, where the density is under 0.001 electrons per bohr³."]}, "run_times": {"this_property": ["Our DFT code, r²SCAN+rVV10 single point with Bader charges (12 atoms, 96 k-points): 47 s on 4 vCPUs (Intel Xeon)."]}}